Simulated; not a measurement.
{"subject": "Diffusion of Zr in place of Si, with one Si vacancy, along the (114)[1-10] symmetric tilt boundary of MoSi2 (C11b)", "series": ["Vacancies, alone or with a guest, diffusing along the (114)[1-10] symmetric tilt boundary of MoSi2 (C11b), in which the moving element changes", "Diffusion of Zr in place of Si, with one Si vacancy, along grain boundaries of MoSi2 (C11b), in which the boundary changes"], "method": "Plane-wave PAW r²SCAN, at a cutoff of 450 eV, with no spin–orbit coupling, zero-point energy, tunnelling or entropy. The periodic cell has 144 sites and one defect, 9.1 Å from its images. Its size is fixed, as are the atoms at its second boundary, 12.0 Å away. The perfect crystal's cell has 81 sites, and meshes that are about as dense. The perfect crystal's lowest form was also relaxed in r²SCAN in a cell of 432 sites. That changes its lowest energy by -0.50 eV in r²SCAN, -0.40 eV in PBEsol and -0.43 eV in RPBE, and the segregation energies count from there. The perfect crystal's barriers are still the smaller cell's. A learned potential proposed the defect's forms and the hops between them, some of several atoms at once, within about 4.5 Å of the boundary. An optimiser of ours then relaxed on r²SCAN's forces the forms that might be lowest, and the forms and saddles of the lowest routes, aiming at 0.03 eV/Å, on 4 k-points and with a Gaussian smearing of 0.25 eV. Those runs had no spin. It passed by those of the host's hops that the potential, corrected by the case's DFT results, put about 0.3 eV or more under their route's top. For some lesser hop it found only a path that stays under the route's top, and no saddle. Hops in which atoms pass from site to site in a ring round the cell, or that take an antisite about half its width from the rest of the defect, were left out. Each relaxed hop was traced from end to end, in steps that move no atom by more than about 1 Å, so a short one may have no points but its ends and its top. No frequencies were calculated. Each energy is a single point on 29 k-points, with a search for lower electronic states, extrapolated from a smearing of 0.15 eV. There the program solves a few k-points and interpolates to the rest, and the search's trials take a coarser mesh. The other methods are such single points on r²SCAN's deciding structures, on 29 k-points, scaled to their own volume of MoSi2: PBEsol (300 eV, lengths × 0.9978) and RPBE (300 eV, lengths × 1.0101). Lengths, charges and moments are r²SCAN's. A route is a chain of hops that carries Zr on without end, at least partly along the named direction, and its migration barrier is its highest point over that defect's lowest form. A guest and its vacancy or extra atom travel together, within about half the cell's width, so routes on which they part are left out. Of the host's atoms only Si was sent from site to site, so forms and routes with antisites weren't sought, though any that turned up count. They could raise or lower the barrier. Each migration barrier counts from the lowest state in its own cell, so where the boundary binds the mover it can have a higher one than the crystal and still carry more.", "known_errors": "In random cases without a gap, a second search, twice as hard and on another potential, changed the easiest direction's value by 0.03 eV on average (2% of the mean value), and by over 0.1 eV in 4 of 32, and the other direction's by 0.02 eV on average (1% of the mean value), and by over 0.1 eV in 3 of 32. In tests, mostly of metals' grain boundaries, a new search in a cell of about twice the area changed the easiest direction's value by 0.15 eV on average (8% of the mean value), and by over 0.1 eV in 7 of 12, and the other direction's by 0.13 eV on average (6% of the mean value), and by over 0.1 eV in 3 of 11. One ordered boundary or interface at 0 K isn't a real one, which is more disordered and has many routes. In MoSi2 and WSi2 a defect's energy can converge slowly with the cell's size. So a weak binding's sign may differ at a lower coverage. ", "lab_check": "Too few measurements could be compared to pass or fail our migration barriers in conducting compounds. The mean error of r²SCAN was 1.56 eV for 3 loosely measured activation energies of guests in films of TiN (205% of their size, with all of ours too high). Such measurements disagree widely, and a film may have open gaps between its grains.", "clean_boundary": {"method": "r²SCAN", "crystal": "C11b", "disorientation_deg": 81.73, "energy_J_m2": 1.927, "excess_volume_A": 0.18, "work_of_separation_J_m2": 3.55, "roomiest_hole_radius_A": 2.0, "roomiest_hole_radius_in_the_bulk_A": 1.73, "repeat_in_coincidence_cells": 1, "found_by": "A search of 1,201 trials on interatomic potentials, ranked by the learned PET-MAD, varied the grains' slide, the boundary's number of atoms and its repeat, at the crystal's composition. r²SCAN relaxed the lowest candidates, and this is the lowest of those that ended soundly, or the simplest that ties with it."}, "doubts": ["Some of these results are doubtful; see the notes after them."], "in_the_perfect_crystal": [{"defect": "Zr in place of Si, with one Si vacancy", "searched": {"PET-MAD": {"starts": 42, "forms": 11, "paths": 28}, "r²SCAN": {"forms": 2, "paths": 2}}, "forms": [{"form": "A", "Zr": {"neighbours_A": {"Mo": [2.54, 2.57, 2.89, 2.89, 3.3], "Si": [2.66, 2.66, 2.79, 2.79, 2.91, 3.03]}, "next_atom_beyond_those_A": 3.64, "Voronoi_volume_A3": 17.0, "from_the_nearest_Si_site_A": 0.69, "Bader_charge_e": 1.38}, "emptiest_Si_site_before_it_was_emptied": {"neighbours_A": {"Si": [2.58, 2.63, 2.63, 2.63, 2.63, 3.2, 3.2, 3.2, 3.2], "Mo": [2.6, 2.6, 2.6, 2.6, 2.62]}, "next_atom_beyond_those_A": 4.11, "Voronoi_volume_A3": 13.4}, "nearest_atom_to_that_site_now_A": 1.94, "Zr_to_that_A": 1.94, "over_the_lowest_form_eV": {"r²SCAN": 0.0}}, {"form": "B", "Zr": {"neighbours_A": {"Mo": [2.64, 2.73, 2.73, 2.74, 2.75], "Si": [2.69, 2.69, 2.71, 2.71, 2.71, 3.18, 3.18, 3.26]}, "next_atom_beyond_those_A": 4.08, "Voronoi_volume_A3": 14.9, "from_the_nearest_Si_site_A": 0.11, "Bader_charge_e": 1.33}, "emptiest_Si_site_before_it_was_emptied": {"neighbours_A": {"Si": [2.58, 2.63, 2.63, 2.63, 2.63, 3.2, 3.2, 3.2, 3.2], "Mo": [2.6, 2.6, 2.6, 2.6, 2.62]}, "next_atom_beyond_those_A": 4.11, "Voronoi_volume_A3": 13.4}, "nearest_atom_to_that_site_now_A": 2.47, "Zr_to_that_A": 3.18, "over_the_lowest_form_eV": {"r²SCAN": 1.24}}], "main_hops": [{"hop": 1, "between_forms": ["A", "B"], "atoms_that_move_A": [["Si", 2.52]], "Si_at_the_top": {"neighbours_A": {"Si": [2.38, 2.53, 2.97], "Mo": [2.4, 2.51, 2.62], "Zr": [2.74]}, "next_atom_beyond_those_A": 3.02, "Voronoi_volume_A3": 16.2, "Bader_charge_e": -0.13}, "top_over_its_two_ends_eV": {"r²SCAN": [1.46, 0.22]}, "top_over_the_lowest_form_eV": {"r²SCAN": 1.46}}], "lowest_route_in_any_direction": {"hops_in_a_repeat": 10, "repeat_A": 4.53, "highest_hop": 1, "migration_barrier_eV": {"r²SCAN": 1.46, "PBEsol": 1.46, "RPBE": 1.38}}}], "at_the_boundary": [{"defect": "Zr in place of Si, with one Si vacancy", "searched": {"PET-MAD": {"starts": 292, "forms": 239, "paths": 309}, "r²SCAN": {"forms": 37, "paths": 21, "further_tops_looked_at": 14}}, "forms": [{"form": "A", "Zr": {"height_A": 0.46, "neighbours_A": {"Si": [2.7, 2.74, 3.06, 3.12, 3.12, 3.15, 3.29, 3.36], "Mo": [2.91, 2.93, 2.95, 3.01, 3.11, 3.12, 3.17]}, "next_atom_beyond_those_A": 3.47, "Voronoi_volume_A3": 18.5, "from_the_nearest_Si_site_A": 0.84, "Bader_charge_e": 1.47}, "emptiest_Si_site_before_it_was_emptied": {"height_A": 0.24, "neighbours_A": {"Si": [2.28, 2.34, 2.5, 2.51, 2.7], "Mo": [2.46, 2.52, 2.66]}, "next_atom_beyond_those_A": 2.99, "Voronoi_volume_A3": 13.2}, "nearest_atom_to_that_site_now_A": 1.55, "Zr_to_that_A": 1.55, "over_the_lowest_form_eV": {"r²SCAN": 0.0}}, {"form": "B", "Zr": {"height_A": 0.47, "neighbours_A": {"Si": [2.72, 2.74, 3.08, 3.09, 3.1, 3.11, 3.3, 3.32, 3.43, 3.45], "Mo": [2.79, 2.91, 2.92, 3.09, 3.1, 3.13, 3.14]}, "next_atom_beyond_those_A": 3.8, "Voronoi_volume_A3": 18.0, "from_the_nearest_Si_site_A": 0.77, "Bader_charge_e": 1.47}, "emptiest_Si_site_before_it_was_emptied": {"height_A": 0.24, "neighbours_A": {"Si": [2.28, 2.34, 2.5, 2.51, 2.7], "Mo": [2.46, 2.52, 2.66]}, "next_atom_beyond_those_A": 2.99, "Voronoi_volume_A3": 13.2}, "nearest_atom_to_that_site_now_A": 1.6, "Zr_to_that_A": 1.63, "host_atoms_well_off_their_sites": 2, "over_the_lowest_form_eV": {"r²SCAN": 0.07}}, {"form": "C", "Zr": {"height_A": 0.49, "neighbours_A": {"Si": [2.72, 2.72, 3.09, 3.11, 3.12, 3.14, 3.27, 3.34], "Mo": [2.91, 2.92, 2.96, 3.02, 3.09, 3.13, 3.16]}, "next_atom_beyond_those_A": 3.49, "Voronoi_volume_A3": 18.5, "from_the_nearest_Si_site_A": 0.75, "Bader_charge_e": 1.47}, "emptiest_Si_site_before_it_was_emptied": {"height_A": 0.24, "neighbours_A": {"Si": [2.28, 2.34, 2.5, 2.51, 2.7], "Mo": [2.46, 2.52, 2.66]}, "next_atom_beyond_those_A": 2.99, "Voronoi_volume_A3": 13.2}, "nearest_atom_to_that_site_now_A": 1.59, "Zr_to_that_A": 5.39, "host_atoms_well_off_their_sites": 4, "over_the_lowest_form_eV": {"r²SCAN": 0.09}}, {"form": "D", "Zr": {"height_A": 0.33, "neighbours_A": {"Si": [2.62, 2.81, 2.92, 3.01, 3.14, 3.29, 3.3], "Mo": [2.81, 3.06, 3.08, 3.13, 3.18, 3.2, 3.24]}, "next_atom_beyond_those_A": 3.4, "Voronoi_volume_A3": 18.8, "from_the_nearest_Si_site_A": 0.92, "Bader_charge_e": 1.5}, "emptiest_Si_site_before_it_was_emptied": {"height_A": 0.73, "neighbours_A": {"Si": [2.39, 2.44, 2.5, 2.51, 2.86, 2.94], "Mo": [2.47, 2.6, 2.6, 2.69]}, "next_atom_beyond_those_A": 3.25, "Voronoi_volume_A3": 13.4}, "nearest_atom_to_that_site_now_A": 2.15, "Zr_to_that_A": 2.52, "host_atoms_well_off_their_sites": 1, "over_the_lowest_form_eV": {"r²SCAN": 2.02}}, {"form": "E", "Zr": {"height_A": 0.46, "neighbours_A": {"Si": [2.73, 2.76, 2.9, 3.05, 3.11, 3.12, 3.23], "Mo": [2.81, 2.88, 2.94, 3.1, 3.13, 3.14, 3.23]}, "next_atom_beyond_those_A": 3.48, "Voronoi_volume_A3": 18.2, "from_the_nearest_Si_site_A": 0.86, "Bader_charge_e": 1.43}, "emptiest_Si_site_before_it_was_emptied": {"height_A": 0.24, "neighbours_A": {"Si": [2.28, 2.34, 2.5, 2.51, 2.7], "Mo": [2.46, 2.52, 2.66]}, "next_atom_beyond_those_A": 2.99, "Voronoi_volume_A3": 13.2}, "nearest_atom_to_that_site_now_A": 1.92, "Zr_to_that_A": 5.39, "host_atoms_well_off_their_sites": 1, "over_the_lowest_form_eV": {"r²SCAN": 2.02}}, {"form": "F", "Zr": {"height_A": 0.14, "neighbours_A": {"Si": [2.38, 2.58, 2.6, 2.71, 2.72], "Mo": [2.58, 2.81, 2.92, 2.93]}, "next_atom_beyond_those_A": 3.19, "Voronoi_volume_A3": 15.6, "from_the_nearest_Si_site_A": 0.42, "Bader_charge_e": 1.19}, "emptiest_Si_site_before_it_was_emptied": {"height_A": 0.24, "neighbours_A": {"Si": [2.28, 2.34, 2.5, 2.51, 2.7], "Mo": [2.46, 2.52, 2.66]}, "next_atom_beyond_those_A": 2.99, "Voronoi_volume_A3": 13.2}, "nearest_atom_to_that_site_now_A": 2.12, "Zr_to_that_A": 4.89, "over_the_lowest_form_eV": {"r²SCAN": 3.2}}, {"form": "G", "Zr": {"height_A": 1.95, "neighbours_A": {"Mo": [2.65, 2.66, 2.68, 2.8, 2.81], "Si": [2.76, 2.77, 2.77, 2.79, 2.93, 3.1, 3.14, 3.18, 3.24]}, "next_atom_beyond_those_A": 3.96, "Voronoi_volume_A3": 15.5, "from_the_nearest_Si_site_A": 0.06, "Bader_charge_e": 1.35}, "emptiest_Si_site_before_it_was_emptied": {"height_A": 0.24, "neighbours_A": {"Si": [2.28, 2.34, 2.5, 2.51, 2.7], "Mo": [2.46, 2.52, 2.66]}, "next_atom_beyond_those_A": 2.99, "Voronoi_volume_A3": 13.2}, "nearest_atom_to_that_site_now_A": 1.98, "Zr_to_that_A": 3.55, "over_the_lowest_form_eV": {"r²SCAN": 3.73}}, {"form": "H", "Zr": {"height_A": 0.12, "neighbours_A": {"Si": [2.39, 2.56, 2.62, 2.71, 2.72, 3.21], "Mo": [2.6, 2.85, 2.89, 2.91]}, "next_atom_beyond_those_A": 3.55, "Voronoi_volume_A3": 16.1, "from_the_nearest_Si_site_A": 0.4, "Bader_charge_e": 1.17}, "emptiest_Si_site_before_it_was_emptied": {"height_A": 1.99, "neighbours_A": {"Mo": [2.52, 2.56, 2.59, 2.71, 2.72], "Si": [2.67, 2.68, 2.68, 2.68, 2.94]}, "next_atom_beyond_those_A": 3.19, "Voronoi_volume_A3": 14.4}, "nearest_atom_to_that_site_now_A": 2.44, "Zr_to_that_A": 3.31, "over_the_lowest_form_eV": {"r²SCAN": 5.46}}], "main_hops": [{"hop": 1, "between_forms": ["D", "F"], "atoms_that_move_A": [["Zr", 3.26], ["Si", 3.07], ["Si", 2.27], ["Si", 2.24]], "Zr_at_the_top": {"height_A": 0.45, "neighbours_A": {"Si": [2.5, 2.52, 2.56, 2.72, 2.79], "Mo": [2.6, 2.63, 2.65]}, "next_atom_beyond_those_A": 3.09, "Voronoi_volume_A3": 15.1, "Bader_charge_e": 1.15}, "top_over_its_two_ends_eV": {"r²SCAN": [1.73, 0.55]}, "top_over_the_lowest_form_eV": {"r²SCAN": 3.75}}, {"hop": 2, "between_forms": ["E", "B"], "atoms_that_move_A": [["Si", 3.37], ["Si", 2.5], ["Si", 2.05], ["Si", 2.03], ["Si", 0.84]], "Si_at_the_top": {"height_A": 0.74, "neighbours_A": {"Si": [2.26, 2.47, 2.57, 2.71, 2.73], "Mo": [2.44, 2.51, 2.69], "Zr": [2.46]}, "next_atom_beyond_those_A": 3.13, "Voronoi_volume_A3": 13.0}, "top": "A saddle that converged only to 0.14 eV/Å.", "top_over_its_two_ends_eV": {"r²SCAN": [1.8, 3.75]}, "top_over_the_lowest_form_eV": {"r²SCAN": 3.82}}, {"hop": 3, "between_forms": ["H", "G"], "atoms_that_move_A": [["Zr", 3.27]], "Zr_at_the_top": {"height_A": 0.7, "neighbours_A": {"Mo": [2.38, 2.58, 2.9], "Si": [2.46, 2.68, 3.0, 3.01]}, "next_atom_beyond_those_A": 3.09, "Voronoi_volume_A3": 18.1, "Bader_charge_e": 1.19}, "top_over_its_two_ends_eV": {"r²SCAN": [0.74, 2.47]}, "top_over_the_lowest_form_eV": {"r²SCAN": 6.2}}], "lowest_route_along_[1-10]": {"hops_in_a_repeat": 7, "repeat_A": {"[1-10]": 4.53, "[22-1]": 0.0}, "highest_hop": 2, "migration_barrier_eV": {"r²SCAN": 3.82, "PBEsol": 3.69, "RPBE": 3.45}}, "lowest_route_along_[22-1]": {"hops_in_a_repeat": 15, "repeat_A": {"[1-10]": 2.26, "[22-1]": 5.98}, "highest_hop": 3, "migration_barrier_eV": {"r²SCAN": 6.2, "PBEsol": 6.03, "RPBE": 5.72}}}], "result": {"in the perfect crystal": {"migration_barrier_eV": {"r²SCAN": 1.46, "PBEsol": 1.46, "RPBE": 1.38}}, "along [1-10]": {"migration_barrier_eV": {"r²SCAN": 3.82, "PBEsol": 3.69, "RPBE": 3.45}}, "along [22-1]": {"migration_barrier_eV": {"r²SCAN": 6.2, "PBEsol": 6.03, "RPBE": 5.72}}, "segregation_energy_eV_negative_if_bound": {"r²SCAN": -4.49, "PBEsol": -4.46, "RPBE": -4.07}, "easiest_top_over_the_lowest_state_in_the_perfect_crystal_eV": {"r²SCAN": -0.67, "PBEsol": -0.77, "RPBE": -0.62}, "easiest_direction_less_the_perfect_crystal_eV": {"r²SCAN": 2.36, "PBEsol": 2.23, "RPBE": 2.07}, "agreement": "The methods agree on the sign. In r²SCAN, PBEsol and RPBE the migration barrier is higher along the boundary. They span 0.29 eV, or 12% of the largest.", "with_the_segregation_energy_counted": {"about": "That difference plus the segregation energy is the change in the activation energy of the flux that this defect carries, while it's dilute and in equilibrium with the perfect crystal. A strongly bound one soon fills its sites, and then gains less. Another defect may carry more.", "easiest_direction_less_the_perfect_crystal_eV": {"r²SCAN": -2.12, "PBEsol": -2.23, "RPBE": -2.0}, "agreement": "The methods agree on the sign. In r²SCAN, PBEsol and RPBE that flux has a lower activation energy along the boundary. They span 0.23 eV, or 10% of the largest."}, "log10_rates": {"about": "The common logarithm of (kT/h) exp(−E/kT), per second, with that migration barrier as E. The prefactor is assumed, and entropies and correlation are left out, so it may be off by a few powers of ten. It's for a defect that is already there.", "at_100_C": {"easiest direction": {"r²SCAN": -38.7, "PBEsol": -36.9, "RPBE": -33.7, "spread": 5.0}, "perfect crystal": {"r²SCAN": -6.8, "PBEsol": -6.8, "RPBE": -5.7, "spread": 1.1}}, "at_400_C": {"easiest direction": {"r²SCAN": -15.5, "PBEsol": -14.5, "RPBE": -12.7, "spread": 2.8}, "perfect crystal": {"r²SCAN": 2.2, "PBEsol": 2.2, "RPBE": 2.8, "spread": 0.6}}}}, "structures": {"of": "Zr in place of Si, with one Si vacancy, at the boundary, relaxed in r²SCAN", "cell_A": [[6.792, -5.9819, 0.0], [6.792, 5.9819, 0.0], [0.0, 0.0, 24.0344]], "boundary_at_z_A": 12.02, "symbols": "Mo Mo Mo Mo Mo Mo Si Si Si Si Si Si Si Si Si Si Si Si Si Si Si Si Si Si Mo Mo Mo Mo Mo Mo Mo Mo Mo Mo Mo Mo Mo Mo Mo Mo Mo Mo Mo Mo Mo Mo Mo Mo Mo Mo Mo Mo Mo Mo Mo Mo Mo Mo Mo Mo Mo Mo Mo Mo Mo Mo Si Si Si Si Si Si Si Si Si Si Si Si Si Si Si Si Si Si Si Si Si Si Si Si Si Si Si Si Si Si Si Si Si Si Si Si Si Si Si Si Si Si Si Si Si Si Si Si Si Si Si Si Si Si Si Si Si Si Si Si Si Si Si Si Si Si Si Si Si Si Si Si Si Si Si Si Zr", "lowest_form_A": [[0.06, 5.03, 0.49], [-0.24, 0.86, 22.92], [4.58, 5.03, 0.49], [4.29, 0.86, 22.92], [9.11, 5.03, 0.49], [8.82, 0.86, 22.92], [0.8, 2.63, 0.24], [2.66, 1.52, 0.98], [2.45, 4.25, 1.65], [2.05, 0.12, 22.04], [-0.24, 3.44, 22.35], [2.27, 4.42, 23.31], [5.33, 2.63, 0.24], [7.18, 1.52, 0.98], [6.98, 4.25, 1.65], [6.58, 0.12, 22.04], [4.29, 3.44, 22.35], [6.79, 4.42, 23.31], [9.86, 2.63, 0.24], [11.71, 1.52, 0.98], [11.51, 4.25, 1.65], [11.11, 0.12, 22.04], [8.82, 3.44, 22.35], [11.32, 4.42, 23.31], [0.23, 0.78, 2.06], [2.44, 2.51, 3.52], [0.18, 4.22, 5.0], [-2.1, 5.93, 6.47], [2.4, 1.66, 7.99], [0.13, 3.36, 9.43], [2.4, 5.14, 10.97], [2.21, 0.89, 12.51], [2.14, 5.26, 14.1], [-0.14, 3.44, 15.54], [2.1, 1.75, 16.99], [4.35, 0.05, 18.48], [-0.18, 4.33, 19.98], [2.08, 2.63, 21.42], [4.76, 0.78, 2.06], [6.97, 2.51, 3.52], [4.7, 4.22, 5.0], [2.43, 5.93, 6.48], [6.94, 1.65, 7.97], [4.67, 3.36, 9.42], [6.96, 5.11, 10.92], [6.76, 0.92, 12.49], [6.61, 5.17, 14.07], [4.38, 3.45, 15.53], [6.62, 1.75, 17.0], [8.88, 0.05, 18.49], [4.34, 4.33, 19.98], [6.61, 2.63, 21.43], [9.28, 0.78, 2.06], [11.5, 2.51, 3.52], [9.24, 4.22, 4.99], [6.96, 5.93, 6.47], [11.48, 1.65, 7.97], [9.2, 3.35, 9.39], [11.44, 5.15, 10.88], [11.3, 0.96, 12.51], [11.15, 5.17, 14.04], [8.9, 3.46, 15.53], [11.16, 1.76, 17.01], [13.41, 0.04, 18.49], [8.87, 4.33, 19.98], [11.14, 2.63, 21.43], [0.16, 3.35, 2.56], [0.2, 5.93, 3.01], [2.44, 5.08, 4.06], [0.17, 1.65, 4.5], [2.43, 0.8, 5.53], [2.43, 3.37, 6.0], [0.16, 2.51, 7.01], [0.16, 5.09, 7.49], [2.42, 4.23, 8.53], [0.15, 0.79, 8.91], [0.13, 5.87, 10.05], [2.35, 2.64, 10.54], [0.06, 1.53, 11.28], [-0.08, 1.59, 13.71], [2.12, 2.7, 14.44], [2.13, 0.03, 15.02], [-0.15, 0.88, 16.08], [2.11, 4.32, 16.48], [-0.16, 5.19, 17.5], [-0.16, 2.61, 17.98], [2.08, 3.46, 19.01], [2.08, 0.9, 19.47], [-0.19, 1.74, 20.48], [2.07, 5.2, 20.92], [4.69, 3.35, 2.56], [4.72, 5.93, 3.02], [6.97, 5.08, 4.06], [4.7, 1.65, 4.5], [6.96, 0.79, 5.51], [6.96, 3.36, 5.98], [4.68, 2.53, 7.02], [4.68, 5.09, 7.49], [6.94, 4.23, 8.48], [4.67, 0.81, 8.92], [4.66, 5.87, 10.04], [6.98, 2.53, 10.34], [4.46, 1.59, 11.29], [6.0, 3.31, 12.33], [4.09, 4.43, 12.89], [4.36, 1.69, 13.66], [6.66, 2.58, 14.59], [6.62, -0.04, 14.93], [4.38, 0.88, 16.05], [6.63, 4.31, 16.5], [4.36, 5.18, 17.51], [4.35, 2.62, 17.97], [6.61, 3.46, 19.01], [6.61, 0.89, 19.48], [4.34, 1.74, 20.48], [6.59, 5.19, 20.92], [9.22, 3.35, 2.56], [9.25, 5.94, 3.02], [11.5, 5.08, 4.06], [9.23, 1.65, 4.5], [11.49, 0.79, 5.52], [11.49, 3.36, 5.98], [9.22, 2.52, 7.01], [9.21, 5.09, 7.48], [11.46, 4.24, 8.47], [9.21, 0.78, 8.94], [9.19, 5.88, 9.99], [11.5, 2.54, 10.34], [9.05, 1.6, 11.3], [10.6, 3.35, 12.33], [8.71, 4.46, 12.95], [8.91, 1.73, 13.68], [11.24, 2.63, 14.58], [11.17, 0.02, 15.02], [8.89, 0.89, 16.07], [11.18, 4.32, 16.49], [8.89, 5.18, 17.51], [8.88, 2.61, 17.98], [11.14, 3.46, 19.01], [11.14, 0.89, 19.48], [8.87, 1.74, 20.48], [11.12, 5.2, 20.92], [0.06, 3.99, 12.47]], "top_of_the_easiest_route_A": [[0.06, 5.03, 0.49], [-0.24, 0.86, 22.92], [4.58, 5.03, 0.49], [4.29, 0.86, 22.92], [9.11, 5.03, 0.49], [8.82, 0.86, 22.92], [0.8, 2.63, 0.24], [2.66, 1.52, 0.98], [2.45, 4.25, 1.65], [2.05, 0.12, 22.04], [-0.24, 3.44, 22.35], [2.27, 4.42, 23.31], [5.33, 2.63, 0.24], [7.18, 1.52, 0.98], [6.98, 4.25, 1.65], [6.58, 0.12, 22.04], [4.29, 3.44, 22.35], [6.79, 4.42, 23.31], [9.86, 2.63, 0.24], [11.71, 1.52, 0.98], [11.51, 4.25, 1.65], [11.11, 0.12, 22.04], [8.82, 3.44, 22.35], [11.32, 4.42, 23.31], [0.24, 0.78, 2.06], [2.47, 2.5, 3.52], [0.21, 4.2, 4.99], [-2.06, 5.92, 6.48], [2.47, 1.63, 7.98], [0.19, 3.33, 9.4], [2.61, 5.1, 10.88], [2.34, 0.87, 12.45], [2.16, 5.32, 14.12], [-0.24, 3.49, 15.55], [2.06, 1.75, 17.06], [4.33, 0.06, 18.49], [-0.2, 4.34, 20.0], [2.07, 2.63, 21.44], [4.77, 0.78, 2.07], [6.99, 2.5, 3.52], [4.74, 4.2, 4.99], [2.47, 5.91, 6.47], [7.0, 1.64, 7.98], [4.71, 3.34, 9.44], [7.01, 5.08, 10.93], [6.83, 0.87, 12.45], [6.52, 5.29, 14.06], [4.39, 3.45, 15.55], [6.6, 1.78, 17.0], [8.85, 0.05, 18.5], [4.33, 4.34, 19.99], [6.6, 2.63, 21.43], [9.3, 0.78, 2.06], [11.52, 2.5, 3.51], [9.27, 4.2, 4.99], [7.0, 5.91, 6.48], [11.53, 1.63, 7.94], [9.24, 3.33, 9.39], [11.57, 5.07, 10.88], [11.26, 0.87, 12.46], [11.07, 5.15, 14.04], [8.86, 3.5, 15.56], [11.11, 1.76, 17.05], [13.37, 0.06, 18.5], [8.85, 4.34, 19.99], [11.12, 2.63, 21.44], [0.17, 3.34, 2.56], [0.22, 5.93, 3.01], [2.47, 5.07, 4.05], [0.2, 1.64, 4.49], [2.47, 0.78, 5.51], [2.47, 3.34, 5.97], [0.21, 2.49, 6.99], [0.21, 5.07, 7.47], [2.47, 4.2, 8.46], [0.22, 0.77, 8.94], [0.23, 5.86, 10.01], [2.43, 2.53, 10.45], [0.03, 1.5, 11.42], [-1.63, 3.18, 12.76], [0.41, 1.76, 13.9], [3.04, 3.21, 13.29], [2.11, 0.12, 15.06], [-0.21, 0.93, 16.08], [2.08, 4.26, 16.42], [-0.18, 5.2, 17.49], [-0.19, 2.64, 17.99], [2.06, 3.47, 19.0], [2.06, 0.92, 19.47], [-0.2, 1.75, 20.48], [2.05, 5.2, 20.93], [4.7, 3.34, 2.56], [4.74, 5.92, 3.0], [7.0, 5.07, 4.05], [4.73, 1.64, 4.49], [6.99, 0.78, 5.51], [7.0, 3.35, 5.98], [4.73, 2.49, 7.0], [4.73, 5.06, 7.46], [6.98, 4.21, 8.5], [4.73, 0.78, 8.92], [4.78, 5.88, 9.95], [9.03, 1.48, 11.3], [4.65, 1.61, 11.32], [6.92, 2.54, 10.49], [4.84, 4.32, 12.05], [4.64, 1.56, 13.69], [6.64, 2.69, 14.48], [6.65, -0.02, 14.95], [4.32, 0.92, 16.06], [6.56, 4.35, 16.49], [4.31, 5.18, 17.51], [4.33, 2.63, 17.97], [6.58, 3.47, 19.01], [6.59, 0.9, 19.48], [4.32, 1.75, 20.48], [6.58, 5.2, 20.92], [9.23, 3.34, 2.56], [9.27, 5.93, 3.01], [11.53, 5.07, 4.05], [9.26, 1.64, 4.48], [11.53, 0.77, 5.5], [11.53, 3.35, 5.96], [9.26, 2.48, 6.96], [9.26, 5.08, 7.46], [11.53, 4.21, 8.45], [9.26, 0.77, 8.9], [9.26, 5.89, 10.02], [11.55, 2.47, 10.33], [8.89, 1.76, 13.67], [9.79, 3.69, 11.69], [8.56, 4.46, 13.29], [11.04, 2.54, 14.73], [11.14, 0.02, 15.03], [8.84, 0.89, 16.09], [11.15, 4.35, 16.51], [8.84, 5.2, 17.53], [8.84, 2.61, 18.01], [11.12, 3.47, 19.03], [11.11, 0.89, 19.51], [8.85, 1.74, 20.49], [11.11, 5.2, 20.92], [0.64, 4.02, 12.3]]}, "notes_on_the_results": {"doubts": ["For Zr in place of Si, with one Si vacancy, at the boundary: its highest hop along [1-10] moves 5 atoms at once, by 10.8 Å in all, in a cell only 9.1 Å wide, so its barrier may depend on that width."]}, "run_times": ["search for forms and paths on the learned potential PET-MAD, 2 runs (143 atoms): 885 to 2,832 s each on 16 vCPUs (AMD EPYC, Intel Xeon).", "r²SCAN relaxations of forms, paths and saddles in the DFT code, 19 runs (143 atoms): 12 to 209 s each on one H100.", "force constants on the learned potential PET-MAD, from which DFT's optimiser starts, 16 runs (143 atoms): 35 to 307 s each on 8 vCPUs (AMD EPYC, Intel Xeon).", "search for forms and paths on the learned potential PET-MAD, 19 runs (80 to 143 atoms): 3 to 709 s each on 8 vCPUs (AMD EPYC, Intel Xeon).", "r²SCAN single point, with a search for lower electronic states, in the DFT code, 13 runs (143 to 432 atoms): 27 to 69 s each on one H100.", "PBEsol stresses of the perfect crystal, for its lattice, in the DFT code (3 atoms): 20 s on 16 vCPUs (AMD EPYC).", "PBEsol single point, with a search for lower electronic states, in the DFT code, 5 runs (143 to 432 atoms): 17 to 35 s each on one H100.", "RPBE stresses of the perfect crystal, for its lattice, in the DFT code (3 atoms): 19 s on 16 vCPUs (AMD EPYC).", "RPBE single point, with a search for lower electronic states, in the DFT code, 5 runs (143 to 432 atoms): 18 to 32 s each on one H100.", "r²SCAN single point, with a search for lower electronic states, in the DFT code (144 atoms): 28 s on one H200.", "PBEsol single point, with a search for lower electronic states, in the DFT code (144 atoms): 20 s on one H200.", "RPBE single point, with a search for lower electronic states, in the DFT code (144 atoms): 15 s on one H200.", "r²SCAN relaxations of forms, paths and saddles in the DFT code, 4 runs (80 atoms): 230 to 629 s each on 8 vCPUs (AMD EPYC 9755).", "r²SCAN single point, with a search for lower electronic states, in the DFT code, 5 runs (80 to 81 atoms): 231 to 699 s each on 8 vCPUs (AMD EPYC, AMD EPYC 9755).", "PBEsol single point, with a search for lower electronic states, in the DFT code, 4 runs (80 to 81 atoms): 78 to 179 s each on 8 vCPUs (AMD EPYC, AMD EPYC 9755).", "RPBE single point, with a search for lower electronic states, in the DFT code, 4 runs (80 to 81 atoms): 99 to 149 s each on 8 vCPUs (AMD EPYC, AMD EPYC 9755).", "r²SCAN relaxation (80 atoms): 82 s on 8 vCPUs (AMD EPYC 9755).", "rev-vdW-DF2 stresses of the perfect crystal, for its lattice, in the DFT code (3 atoms): 36 s on 16 vCPUs (Intel Xeon).", "rev-vdW-DF2 single point, with a search for lower electronic states, in the DFT code, 2 runs (80 to 81 atoms): 112 to 227 s each on 8 vCPUs (AMD EPYC, AMD EPYC 9755).", "r²SCAN relaxation (431 atoms): 19 s on one H100.", "rev-vdW-DF2 single point, with a search for lower electronic states, in the DFT code, 2 runs (431 to 432 atoms): 30 to 34 s each on one H100."]}